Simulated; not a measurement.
{"subject": "A step of wet etching: the Si–O bond of Si(OSi(OH)₃)₂(OH)–OSi(OH)₃, attacked in water by HF₂⁻, with 3 further water molecules", "context": "The cluster is a free molecule that stands for one site of SiO₂, with no lattice to hold it. The etchant is met in buffered and dilute HF. Clusters and etchants are crossed systematically, so this needn't be a workable etch, and one step's rate isn't a film's etch rate.", "cluster_smiles": "O[Si](O)(O)O[Si:1](O)(O[Si](O)(O)O)[O:2][Si](O)(O)O", "etchant_smiles": "[F-:3].F", "numbered_atoms": "1 is the centre, 2 leaves it, and 3 or an atom like it attacks. Protons on N, O, S and halogens are free to move, so the names are of the starting forms.", "total_charge": -1, "method": {"search": "A learned potential (OrbMol-v2), with a correction for the solvent that we fitted to DFT, searched at random for the complexes, intermediates and saddles, with protons passing directly or by way of the other molecules. It kept only paths on which the named etchant breaks the named bond, though a water may bind the centre too, and which leave the cluster's other bonds whole. So an attack by another of the molecules, on another bond or on a capping group may be faster. Most of that search ran on a quicker network that we taught to copy the potential, which then refined the lowest. All structures are closed shells, so no path by way of radicals, or of the solid's own electrons and holes, was searched.", "structures_and_vibrations": "B3LYP-D4 in PySCF, in a C-PCM continuum of water with SMD's radii (but at least 2 Å for metals), then converged the lowest candidates, followed each saddle downhill to both its ends by relaxations in short steps, and gave the vibrations, by differences of its forces. Its basis is def2-SVP on H to F, and def2-TZVP on heavier atoms without the main groups' f functions, with diffuse functions on N, chalcogens and halogens. Every structure, vibration and energy here is from DFT or beyond. ", "energies": "Final energies are single points by PySCF, in the def2-TZVPD basis with density fitting, in SMD's continuum of water at 25 °C, with SMD18's radii for Br and I and at least 2 Å for each metal. Elements past Kr have def2's scalar-relativistic core potentials, and there is no other relativity, no spin–orbit coupling and no counterpoise correction. The second continuum is C-PCM, with 1.2 times the van der Waals radii (1.32 Å for H, and at least 2.4 Å for metals) and no surface tensions. The values in a vacuum are on the same structures. There most ions with two or more negative charges don't bind their last electrons, which only the basis holds in. CCSD(T) is a composite estimate of its basis limit in a vacuum, with ωB97M-V's solvation energy added: Hartree–Fock in quadruple zeta, MP2's correlation extrapolated from triple and quadruple zeta (both by PySCF), and Psi4's DLPNO-CCSD(T) less its local MP2 in triple zeta, with its normal cut-offs, but for a tight one on pairs and looser ones on triples. The bases are jun-cc-pV(n+d)Z for H, B to F and Al to Cl, cc-pwCVnZ for the d block, and aug-cc-pwCVnZ less its highest diffuse shell for the heavier p block, with core potentials from Cu on. The d block's outer cores and the heavier p block's d shells are correlated, and other cores are frozen. On 14 small reactions of ours, the local approximation was 0.014 eV (0.6% of their mean size) from canonical CCSD(T) on average, and at most 0.04 eV (3%), and bound every complex a little too weakly.", "charges_and_bond_orders": "Charges, Wiberg's bond orders (both in intrinsic atomic orbitals) and frontier levels are ωB97M-V's in SMD. Atoms are numbered by their lines in that point's own structure, and angles are in degrees.", "free_energies": "A free energy adds to each method's energy the zero-point and thermal terms of a rigid rotor and harmonic oscillator, with Grimme's free-rotor entropy for soft modes, at 1 mol/L. Each state is the lowest arrangement that was found for it, with no symmetry number or entropy of conformers, so values are for one bond. Changes of conformer and of hydrogen bonds, the moves of protons away from an intermediate's centre or within the reactants' and products' complexes, and a metal's uptake of water are all taken to be fast.", "barriers_and_rates": "The barrier is the largest rise in free energy along the path, from the separate reactants, their complex, or any intermediate that is reached before that rise's top. B3LYP-D4, with estimated thermal terms, judges which minima off the path are so reached. But where such a minimum seemed deep enough to raise the barrier, and its way in lay within about 30 kJ/mol of that top, ωB97M-V at 25 °C settles it for all methods. Every method's barrier is along the path that is lowest by ωB97M-V, which needn't be its own lowest. Rates are Eyring's, with no tunnelling or recrossing. The continuum is that of pure water at 25 °C at every temperature, which is a rough stand-in for a hot or concentrated bath, and its own entropy is counted in the energy. Bringing molecules together costs a gas's entropy here, so a barrier from the separate reactants probably grows too fast with temperature, by roughly 15 kJ/mol in 100 K, and these rates give no reliable activation energy."}, "known_errors": "These calculations missed their check against measurements, in every method. On 31 measured rates of molecules in water, ωB97M-V's barriers are 13 kJ/mol (17%) off on average, which is over a hundredfold in rate. It orders 49 of 53 clearly different pairs of molecules' rates rightly, but its differences are about as far off as the measured ones are large. Against 19 etch rates of Si, Ge and their compounds, each taken as one site's barrier, it's 27 kJ/mol (30%) off, and orders only 16 of 21 clear pairs rightly, so it doesn't predict selectivities. Its 22 activation energies are 30 kJ/mol (51%) too low on average. No molecule tested an oxidation, fluoride's attack on Si, or any bond of Si or Ge but Si–O, and nothing tested HfO₂, ZrO₂, a low-k film or any III–V compound but AlN. For Si–O bonds, ωB97M-V's barriers are 13 kJ/mol (19%) too high on average for four methylsiloxanes with H₃O⁺ and OH⁻, but 30 (30%) too low against six etch rates of silica. In our own tests, three new searches in place of the one, with an earlier and less thorough way of following them up, moved 102 barriers by 4 kJ/mol (6%) on average, 13 of them by over 10, and by at most 26. Converging and vibrating the structures again in a triple-zeta basis on every atom moved 21 smaller cases' barriers by 1.2 kJ/mol (1.4%) on average, and by at most 4. The forces leave out the grid's response. Adding it, on a finer grid, moved 34 structures' free energies by 0.3 kJ/mol on average (0.4% of a typical barrier), and by at most 3.", "separate_reactants": {"about": "The zero of every level is the cluster alone at 1 mol/L, and the etchant together with its waters at 1 mol/L, each in the continuum. The etchant's waters are arranged as in a further search, for forms with fewer hydrogen bonds, whose softer vibrations lower the free energy. ", "cluster": {"centre": "Si6", "centre's_charge": 1.98, "centre's_neighbours": [{"atoms": "Si6–O13", "group": "O(Si), which leaves", "length_ang": 1.62, "bond_order": 0.72, "charge": -1.02, "hydrogen_bonds_accepted": 0}, {"atoms": "Si6–O5", "group": "O(Si)", "length_ang": 1.625, "bond_order": 0.71, "charge": -1.02, "hydrogen_bonds_accepted": 0, "angle_from_the_leaving_atom": 110}, {"atoms": "Si6–O7", "group": "OH", "length_ang": 1.621, "bond_order": 0.78, "charge": -0.9, "hydrogen_bonds_accepted": 0, "angle_from_the_leaving_atom": 106}, {"atoms": "Si6–O8", "group": "O(Si)", "length_ang": 1.624, "bond_order": 0.71, "charge": -1.02, "hydrogen_bonds_accepted": 0, "angle_from_the_leaving_atom": 110}], "highest_filled_eV": -11.511, "lowest_empty_eV": 0.395}, "etchant_with_its_waters": {"molecules": "HF₂⁻ + 3 H₂O", "highest_filled_eV": -11.33, "imaginary_modes_counted_as_real_per_cm": ["52i"]}}, "mechanism": "associative: the centre takes a new group, and the bond breaks afterwards", "lowest_path_found": [{"point": "the reactants' complex", "molecules": "Si₄H₁₀O₁₃ + HF₂⁻ + 3 H₂O", "free_energy_at_25_C_kJ_per_mol": {"ωB97M-V": 0.7, "PBE0-D3(BJ)": -7.9, "r²SCAN-D4": -14.7, "LC-ωPBE-D3(BJ)": 4.9, "ωB97M-V in C-PCM": -3.3}, "energy_without_thermal_terms_by_ωB97M-V_kJ_per_mol": -90.3, "centre": "Si6", "centre's_charge": 1.96, "centre's_neighbours": [{"atoms": "Si6–O13", "group": "O(Si), which leaves", "length_ang": 1.619, "bond_order": 0.71, "charge": -1.02, "hydrogen_bonds_accepted": 0}, {"atoms": "Si6–O5", "group": "O(Si)", "length_ang": 1.622, "bond_order": 0.72, "charge": -1.02, "hydrogen_bonds_accepted": 0, "angle_from_the_leaving_atom": 110}, {"atoms": "Si6–O7", "group": "OH", "length_ang": 1.617, "bond_order": 0.8, "charge": -0.93, "hydrogen_bonds_accepted": 0, "angle_from_the_leaving_atom": 110}, {"atoms": "Si6–O8", "group": "O(Si)", "length_ang": 1.634, "bond_order": 0.7, "charge": -1.02, "hydrogen_bonds_accepted": 0, "angle_from_the_leaving_atom": 108}]}, {"point": "saddle 1", "what": "Between the two ends of its descents, Si6–F18 forms and H33 moves from O22 to F19.", "unstable_mode_per_cm": "160i", "that_mode_mostly_changes": ["Si6–F18"], "free_energy_at_25_C_kJ_per_mol": {"ωB97M-V": 52.8, "PBE0-D3(BJ)": 50.8, "r²SCAN-D4": 36.4, "LC-ωPBE-D3(BJ)": 57.3, "ωB97M-V in C-PCM": 49.7}, "energy_without_thermal_terms_by_ωB97M-V_kJ_per_mol": -42.3, "centre": "Si6", "centre's_charge": 1.92, "centre's_neighbours": [{"atoms": "Si6–O13", "group": "O(Si), which leaves", "length_ang": 1.644, "bond_order": 0.69, "charge": -1.02, "hydrogen_bonds_accepted": 0}, {"atoms": "Si6–O5", "group": "O(Si)", "length_ang": 1.641, "bond_order": 0.68, "charge": -1.01, "hydrogen_bonds_accepted": 0, "angle_from_the_leaving_atom": 115}, {"atoms": "Si6–O7", "group": "OH", "length_ang": 1.642, "bond_order": 0.77, "charge": -0.9, "hydrogen_bonds_accepted": 0, "angle_from_the_leaving_atom": 120}, {"atoms": "Si6–O8", "group": "O(Si)", "length_ang": 1.685, "bond_order": 0.61, "charge": -1.03, "hydrogen_bonds_accepted": 0, "angle_from_the_leaving_atom": 99}, {"atoms": "Si6–F18", "group": "F", "length_ang": 2.153, "bond_order": 0.23, "charge": -0.62, "hydrogen_bonds_accepted": 2, "angle_from_the_leaving_atom": 82}], "other_changing_bonds": [{"atoms": "F19–H33", "length_ang": 1.252, "bond_order": 0.31}, {"atoms": "O22–H33", "length_ang": 1.114, "bond_order": 0.52}]}, {"point": "intermediate 1", "what": "an adduct", "molecules": "Si₄H₁₀O₁₃F⁻ + HF + 3 H₂O", "free_energy_at_25_C_kJ_per_mol": {"ωB97M-V": 32.3, "PBE0-D3(BJ)": 35.9, "r²SCAN-D4": 23.3, "LC-ωPBE-D3(BJ)": 41.0, "ωB97M-V in C-PCM": 26.0}, "energy_without_thermal_terms_by_ωB97M-V_kJ_per_mol": -67.5, "centre": "Si6", "centre's_charge": 1.92, "centre's_neighbours": [{"atoms": "Si6–O13", "group": "O(Si), which leaves", "length_ang": 1.68, "bond_order": 0.65, "charge": -1.02, "hydrogen_bonds_accepted": 0}, {"atoms": "Si6–O5", "group": "O(Si)", "length_ang": 1.663, "bond_order": 0.65, "charge": -1.02, "hydrogen_bonds_accepted": 0, "angle_from_the_leaving_atom": 116}, {"atoms": "Si6–O7", "group": "OH", "length_ang": 1.683, "bond_order": 0.69, "charge": -0.87, "hydrogen_bonds_accepted": 1, "angle_from_the_leaving_atom": 124}, {"atoms": "Si6–O8", "group": "O(Si)", "length_ang": 1.728, "bond_order": 0.54, "charge": -1.03, "hydrogen_bonds_accepted": 0, "angle_from_the_leaving_atom": 92}, {"atoms": "Si6–F18", "group": "F", "length_ang": 1.77, "bond_order": 0.45, "charge": -0.62, "hydrogen_bonds_accepted": 1, "angle_from_the_leaving_atom": 88}], "imaginary_modes_counted_as_real_per_cm": ["17i"]}, {"point": "saddle 2", "what": "Between the two ends of its descents, Si6–O13 breaks and H38 moves from O22 to O13.", "unstable_mode_per_cm": "628i", "that_mode_mostly_changes": ["O22–H38", "O13–H38"], "free_energy_at_25_C_kJ_per_mol": {"ωB97M-V": 45.7, "PBE0-D3(BJ)": 43.7, "r²SCAN-D4": 27.0, "LC-ωPBE-D3(BJ)": 50.1, "ωB97M-V in C-PCM": 41.5}, "energy_without_thermal_terms_by_ωB97M-V_kJ_per_mol": -48.2, "centre": "Si6", "centre's_charge": 1.93, "centre's_neighbours": [{"atoms": "Si6–O13", "group": "OH(Si), which leaves", "length_ang": 1.915, "bond_order": 0.39, "charge": -0.92, "hydrogen_bonds_accepted": 0}, {"atoms": "Si6–O5", "group": "O(Si)", "length_ang": 1.647, "bond_order": 0.67, "charge": -1.02, "hydrogen_bonds_accepted": 0, "angle_from_the_leaving_atom": 88}, {"atoms": "Si6–O7", "group": "OH", "length_ang": 1.654, "bond_order": 0.75, "charge": -0.9, "hydrogen_bonds_accepted": 0, "angle_from_the_leaving_atom": 89}, {"atoms": "Si6–O8", "group": "O(Si)", "length_ang": 1.652, "bond_order": 0.66, "charge": -1.02, "hydrogen_bonds_accepted": 0, "angle_from_the_leaving_atom": 88}, {"atoms": "Si6–F18", "group": "F", "length_ang": 1.711, "bond_order": 0.49, "charge": -0.61, "hydrogen_bonds_accepted": 1, "angle_from_the_leaving_atom": 179}], "other_changing_bonds": [{"atoms": "O13–H38", "length_ang": 1.185, "bond_order": 0.43}, {"atoms": "O22–H38", "length_ang": 1.241, "bond_order": 0.39}]}, {"point": "the products' complex", "molecules": "Si₃H₇O₉F + SiH₄O₄ + F⁻ + 3 H₂O", "free_energy_at_25_C_kJ_per_mol": {"ωB97M-V": 13.1, "PBE0-D3(BJ)": 3.3, "r²SCAN-D4": -6.4, "LC-ωPBE-D3(BJ)": 18.0, "ωB97M-V in C-PCM": 5.6}, "energy_without_thermal_terms_by_ωB97M-V_kJ_per_mol": -82.5, "centre": "Si6", "centre's_charge": 2.02, "centre's_neighbours": [{"atoms": "Si6–O13", "group": "OH(Si), which leaves", "length_ang": 3.582, "bond_order": 0, "charge": -0.9, "hydrogen_bonds_accepted": 1}, {"atoms": "Si6–O5", "group": "O(Si)", "length_ang": 1.601, "bond_order": 0.74, "charge": -1.02, "hydrogen_bonds_accepted": 0}, {"atoms": "Si6–O7", "group": "OH", "length_ang": 1.613, "bond_order": 0.8, "charge": -0.93, "hydrogen_bonds_accepted": 0}, {"atoms": "Si6–O8", "group": "O(Si)", "length_ang": 1.615, "bond_order": 0.72, "charge": -1.02, "hydrogen_bonds_accepted": 0}, {"atoms": "Si6–F18", "group": "F", "length_ang": 1.606, "bond_order": 0.63, "charge": -0.58, "hydrogen_bonds_accepted": 0}]}], "barrier": {"at_25_C_kJ_per_mol": {"ωB97M-V": 52.8, "PBE0-D3(BJ)": 58.7, "r²SCAN-D4": 51.1, "LC-ωPBE-D3(BJ)": 57.3, "ωB97M-V in C-PCM": 53.0}, "range_over_the_methods_kJ_per_mol": 7.6, "that_range_as_percent_of_ωB97M-V's_barrier": 14, "by_ωB97M-V_it_runs": "from the separate reactants to saddle 1", "its_parts_by_ωB97M-V_kJ_per_mol": {"energy_in_a_vacuum": -107.7, "the_continuum": 65.4, "zero_point_energy": 18.8, "thermal_enthalpy": -12.3, "minus_T_times_entropy": 88.5}, "the_same_rise_by_the_structures'_B3LYP-D4_kJ_per_mol": 42.8}, "rates": [{"celsius": 25, "barrier_by_ωB97M-V_kJ_per_mol": 52.8, "log10_of_the_rate_per_second_with_1_mol_per_L_of_etchant": {"ωB97M-V": 3.5, "PBE0-D3(BJ)": 2.5, "r²SCAN-D4": 3.8, "LC-ωPBE-D3(BJ)": 2.7, "ωB97M-V in C-PCM": 3.5}, "log10_of_the_dilute_rate_constant_from_the_separate_reactants_by_ωB97M-V_L_per_mol_s": 3.5}, {"celsius": 80, "barrier_by_ωB97M-V_kJ_per_mol": 68.3, "log10_of_the_rate_per_second_with_1_mol_per_L_of_etchant": {"ωB97M-V": 2.8, "PBE0-D3(BJ)": 3.1, "r²SCAN-D4": 5.1, "LC-ωPBE-D3(BJ)": 2.1, "ωB97M-V in C-PCM": 3.2}}], "another_path": {"mechanism": "associative: the centre takes a new group, and the bond breaks afterwards", "points": ["the reactants' complex", "saddle 1", "intermediate 1", {"point": "saddle 3", "what": "Between the two ends of its descents, H38 moves from O22 to O13 and H39 moves from F19 to O22.", "unstable_mode_per_cm": "620i", "that_mode_mostly_changes": ["O13–H38", "O22–H38"], "free_energy_at_25_C_kJ_per_mol": {"ωB97M-V": 51.6, "PBE0-D3(BJ)": 53.2, "r²SCAN-D4": 34.6, "LC-ωPBE-D3(BJ)": 57.7, "ωB97M-V in C-PCM": 48.5}, "energy_without_thermal_terms_by_ωB97M-V_kJ_per_mol": -49.2, "centre": "Si6", "centre's_charge": 1.92, "centre's_neighbours": [{"atoms": "Si6–O13", "group": "OH(Si), which leaves", "length_ang": 1.858, "bond_order": 0.42, "charge": -0.92, "hydrogen_bonds_accepted": 0}, {"atoms": "Si6–O5", "group": "O(Si)", "length_ang": 1.653, "bond_order": 0.68, "charge": -1.02, "hydrogen_bonds_accepted": 0, "angle_from_the_leaving_atom": 89}, {"atoms": "Si6–O7", "group": "OH", "length_ang": 1.667, "bond_order": 0.72, "charge": -0.88, "hydrogen_bonds_accepted": 1, "angle_from_the_leaving_atom": 86}, {"atoms": "Si6–O8", "group": "O(Si)", "length_ang": 1.648, "bond_order": 0.67, "charge": -1.02, "hydrogen_bonds_accepted": 0, "angle_from_the_leaving_atom": 91}, {"atoms": "Si6–F18", "group": "F", "length_ang": 1.728, "bond_order": 0.49, "charge": -0.62, "hydrogen_bonds_accepted": 1, "angle_from_the_leaving_atom": 176}], "other_changing_bonds": [{"atoms": "O13–H38", "length_ang": 1.204, "bond_order": 0.41}, {"atoms": "F19–H39", "length_ang": 1.466, "bond_order": 0.18}, {"atoms": "O22–H38", "length_ang": 1.213, "bond_order": 0.41}, {"atoms": "O22–H39", "length_ang": 1.027, "bond_order": 0.65}]}, {"point": "intermediate 2", "what": "an adduct", "molecules": "Si₄H₁₁O₁₃F + F⁻ + 3 H₂O", "free_energy_at_25_C_kJ_per_mol": {"ωB97M-V": 50.1, "PBE0-D3(BJ)": 51.9, "r²SCAN-D4": 36.2, "LC-ωPBE-D3(BJ)": 58.2, "ωB97M-V in C-PCM": 44.5}, "energy_without_thermal_terms_by_ωB97M-V_kJ_per_mol": -56.8, "centre": "Si6", "centre's_charge": 1.94, "centre's_neighbours": [{"atoms": "Si6–O13", "group": "OH(Si), which leaves", "length_ang": 1.964, "bond_order": 0.34, "charge": -0.85, "hydrogen_bonds_accepted": 0}, {"atoms": "Si6–O5", "group": "O(Si)", "length_ang": 1.63, "bond_order": 0.7, "charge": -1.02, "hydrogen_bonds_accepted": 0, "angle_from_the_leaving_atom": 89}, {"atoms": "Si6–O7", "group": "OH", "length_ang": 1.652, "bond_order": 0.75, "charge": -0.91, "hydrogen_bonds_accepted": 0, "angle_from_the_leaving_atom": 84}, {"atoms": "Si6–O8", "group": "O(Si)", "length_ang": 1.64, "bond_order": 0.67, "charge": -1.02, "hydrogen_bonds_accepted": 0, "angle_from_the_leaving_atom": 86}, {"atoms": "Si6–F18", "group": "F", "length_ang": 1.706, "bond_order": 0.5, "charge": -0.61, "hydrogen_bonds_accepted": 1, "angle_from_the_leaving_atom": 176}]}, {"point": "saddle 4", "what": "Between the two ends of its descents, Si6–O13 breaks.", "unstable_mode_per_cm": "123i", "that_mode_mostly_changes": ["Si6–O13"], "free_energy_at_25_C_kJ_per_mol": {"ωB97M-V": 51.1, "PBE0-D3(BJ)": 53.9, "r²SCAN-D4": 39.0, "LC-ωPBE-D3(BJ)": 61.6, "ωB97M-V in C-PCM": 46.0}, "energy_without_thermal_terms_by_ωB97M-V_kJ_per_mol": -53.9, "centre": "Si6", "centre's_charge": 1.97, "centre's_neighbours": [{"atoms": "Si6–O13", "group": "OH(Si), which leaves", "length_ang": 2.227, "bond_order": 0.21, "charge": -0.87, "hydrogen_bonds_accepted": 0}, {"atoms": "Si6–O5", "group": "O(Si)", "length_ang": 1.612, "bond_order": 0.73, "charge": -1.01, "hydrogen_bonds_accepted": 0, "angle_from_the_leaving_atom": 85}, {"atoms": "Si6–O7", "group": "OH", "length_ang": 1.639, "bond_order": 0.76, "charge": -0.9, "hydrogen_bonds_accepted": 0, "angle_from_the_leaving_atom": 80}, {"atoms": "Si6–O8", "group": "O(Si)", "length_ang": 1.625, "bond_order": 0.7, "charge": -1.01, "hydrogen_bonds_accepted": 0, "angle_from_the_leaving_atom": 83}, {"atoms": "Si6–F18", "group": "F", "length_ang": 1.671, "bond_order": 0.54, "charge": -0.6, "hydrogen_bonds_accepted": 1, "angle_from_the_leaving_atom": 177}]}, "the products' complex"], "barrier_at_25_C_kJ_per_mol": {"ωB97M-V": 52.8, "PBE0-D3(BJ)": 61.8, "r²SCAN-D4": 53.7, "LC-ωPBE-D3(BJ)": 61.6, "ωB97M-V in C-PCM": 53.0}}, "net_reaction": {"about": "That bond's reaction with the neutral reagent, between separate molecules in the continuum with no explicit water, each at 1 mol/L but for water, which is pure. Against eight measured equilibria, ωB97M-V's net reactions are 28 kJ/mol (109%) too favourable for the four in which HF replaces a borate's OH, and 6 (47%) off on average for the rest. Against the NBS tables (Wagman et al., J. Phys. Chem. Ref. Data 11, Suppl. 2, 1982), ωB97M-V in SMD hydrates a lone HF 14 kJ/mol (43%) too weakly, and a water 4 kJ/mol (16%) too strongly, which by itself makes the side with HF too high.", "smiles": "F + O[Si](O)(O)O[Si](O)(O[Si](O)(O)O)O[Si](O)(O)O >> O[Si](O)(O)O + O[Si](O)(O)O[Si](O)(F)O[Si](O)(O)O", "free_energy_at_25_C_kJ_per_mol": {"ωB97M-V": -20.0, "PBE0-D3(BJ)": -14.0, "r²SCAN-D4": -20.0, "LC-ωPBE-D3(BJ)": -15.1, "CCSD(T)": -19.2, "ωB97M-V in C-PCM": -14.5}, "energy_without_thermal_terms_by_ωB97M-V_kJ_per_mol": 1.0}, "starts_in_the_search": 10437, "series": ["Si(OH)–OSi(OH)₃, with OH or OSi(OH)₃ on the centre, in which what changes is the number of OSi(OH)₃ groups on the centre", "Si(OSi(OH)₃)₂(OH)–OSi(OH)₃ with each etchant"], "structures_ang": {"the separate cluster": ["O -2.618 0.255 -0.659", "Si -1.614 1.100 -1.651", "O -2.492 2.291 -2.328", "O -0.960 0.195 -2.828", "O -0.476 1.691 -0.649", "Si 0.790 1.401 0.327", "O 1.569 2.771 0.706", "O 1.781 0.346 -0.412", "Si 2.101 -1.190 -0.841", "O 3.571 -1.328 -1.524", "O 2.015 -2.190 0.434", "O 0.990 -1.519 -2.007", "O 0.267 0.775 1.727", "Si -0.716 -0.277 2.486", "O -0.092 -1.750 2.104", "O -2.259 -0.089 2.021", "O -0.628 -0.115 4.102", "H -3.347 -0.261 -1.034", "H -2.120 2.798 -3.066", "H -0.255 -0.455 -2.589", "H 2.009 3.285 0.012", "H 4.362 -1.338 -0.964", "H 1.265 -2.086 1.068", "H 0.954 -2.401 -2.408", "H -0.553 -2.557 2.381", "H -2.454 0.027 1.059", "H -1.088 0.621 4.533"], "the reactants' complex": ["O -1.158 3.274 -2.115", "Si -1.566 2.667 -0.666", "O -0.474 2.986 0.508", "O -2.969 3.408 -0.278", "O -1.784 1.050 -0.798", "Si -1.380 -0.431 -0.277", "O -2.689 -1.379 -0.342", "O -0.200 -1.023 -1.241", "Si 1.414 -1.054 -1.446", "O 1.983 0.422 -1.849", "O 2.190 -1.415 -0.053", "O 1.639 -2.180 -2.609", "O -0.811 -0.361 1.237", "Si 0.073 0.174 2.492", "O -0.419 1.649 2.981", "O -0.135 -0.836 3.750", "O 1.643 0.288 2.019", "F 1.509 -3.577 1.241", "F -0.207 -3.274 2.737", "O -2.463 -3.487 1.284", "O 0.524 1.785 -3.669", "O 2.074 2.376 0.179", "H -0.562 2.747 -2.702", "H 0.500 2.817 0.321", "H -3.318 3.315 0.620", "H -2.649 -2.201 0.225", "H 1.498 0.918 -2.560", "H 1.968 -2.271 0.401", "H 2.542 -2.384 -2.894", "H -0.505 2.296 2.245", "H -0.166 -1.793 3.493", "H 1.947 -0.350 1.329", "H 0.704 -3.430 1.951", "H -2.388 -4.335 0.821", "H -1.638 -3.415 1.822", "H 0.023 1.174 -4.235", "H 1.049 2.323 -4.284", "H 2.092 1.769 0.949", "H 2.109 1.759 -0.585"], "saddle 1": ["O 2.295 -2.308 -0.932", "Si 0.802 -1.962 -0.408", "O 0.899 -1.564 1.181", "O -0.199 -3.254 -0.618", "O 0.127 -0.785 -1.282", "Si -0.671 0.649 -1.297", "O -0.886 1.439 -2.721", "O -2.252 0.083 -1.163", "Si -3.201 -1.185 -0.902", "O -4.730 -0.915 -1.417", "O -3.284 -1.347 0.741", "O -2.676 -2.563 -1.602", "O -0.570 1.502 0.103", "Si -1.120 1.398 1.630", "O -1.262 -0.179 2.089", "O -0.076 2.059 2.673", "O -2.589 2.130 1.628", "F 1.307 1.447 -1.592", "F 1.584 3.759 1.752", "O 3.009 0.066 1.870", "O 3.276 -0.201 -2.221", "O 2.687 2.190 0.369", "H 2.767 -1.564 -1.407", "H 0.106 -1.152 1.609", "H -0.124 -4.030 -0.043", "H -0.078 1.888 -3.013", "H -4.901 -0.830 -2.367", "H -3.726 -2.123 1.119", "H -1.797 -2.902 -1.313", "H -2.037 -0.667 1.712", "H 0.555 2.769 2.347", "H -3.036 2.268 2.477", "H 2.170 2.945 1.004", "H 2.276 -0.559 1.660", "H 3.824 -0.419 1.670", "H 2.549 0.447 -2.034", "H 4.070 0.190 -1.828", "H 2.831 1.363 0.931", "H 2.085 1.917 -0.403"], "intermediate 1": ["O 2.775 -2.244 -0.848", "Si 1.245 -1.896 -0.396", "O 1.259 -1.606 1.228", "O 0.364 -3.226 -0.763", "O 0.691 -0.596 -1.175", "Si 0.009 0.913 -1.026", "O -0.530 1.707 -2.408", "O -1.594 0.318 -0.775", "Si -2.677 -0.826 -0.599", "O -2.130 -2.214 0.117", "O -3.292 -1.326 -2.024", "O -3.811 -0.127 0.386", "O 0.046 1.602 0.506", "Si -0.853 1.429 1.845", "O -0.222 2.345 3.036", "O -2.411 1.905 1.748", "O -0.787 -0.191 2.209", "F 1.593 1.647 -1.317", "F 2.444 2.020 3.182", "O 3.256 0.092 2.045", "O 3.818 0.345 -0.598", "O -2.460 0.435 -3.900", "H 3.358 -1.452 -0.852", "H 0.471 -1.156 1.628", "H -0.590 -3.117 -0.561", "H 0.162 2.199 -2.873", "H -1.917 -2.141 1.062", "H -3.052 -0.736 -2.789", "H -4.538 -0.656 0.747", "H 0.755 2.290 3.143", "H -3.021 1.282 1.295", "H -1.191 -0.500 3.034", "H 2.790 1.168 2.660", "H 2.527 -0.554 1.866", "H 3.594 0.309 1.138", "H 4.620 0.735 -0.978", "H 3.062 0.885 -0.932", "H -1.747 0.911 -3.404", "H -2.013 0.029 -4.657"], "saddle 2": ["O -1.528 3.365 -0.288", "Si -0.963 2.072 0.513", "O 0.671 2.077 0.394", "O -1.426 2.079 2.094", "O -1.604 0.715 -0.082", "Si -1.380 -0.689 -0.913", "O -2.480 -1.916 -0.776", "O 0.023 -0.903 -1.759", "Si 1.157 -0.108 -2.617", "O 1.159 1.479 -2.242", "O 2.584 -0.857 -2.328", "O 0.884 -0.118 -4.228", "O -0.467 -1.384 0.621", "Si 0.913 -2.298 0.673", "O 2.231 -1.387 0.316", "O 1.024 -2.943 2.162", "O 0.848 -3.556 -0.361", "F -2.220 -0.093 -2.279", "F 1.022 -0.923 3.799", "O 2.164 0.644 2.091", "O -2.460 2.612 -2.690", "O -1.237 -0.595 2.780", "H -1.915 3.180 -1.188", "H 1.208 1.549 1.047", "H -1.086 2.754 2.701", "H -2.314 -2.525 -0.043", "H 1.120 1.732 -1.289", "H 2.677 -1.120 -1.382", "H 0.967 -0.956 -4.707", "H 2.358 -0.584 0.885", "H 1.086 -2.273 2.900", "H 0.749 -3.362 -1.305", "H -0.373 -0.680 3.315", "H 2.962 1.069 2.439", "H 1.763 0.116 2.843", "H -3.393 2.822 -2.844", "H -2.428 1.635 -2.605", "H -0.891 -1.005 1.661", "H -1.402 0.373 2.692"], "the products' complex": ["O -1.287 3.217 0.172", "Si -0.992 1.698 0.666", "O 0.600 1.301 0.651", "O -1.609 1.585 2.164", "O -1.703 0.658 -0.368", "Si -2.044 -0.482 -1.439", "O -2.165 -1.945 -0.770", "O -1.019 -0.446 -2.686", "Si 0.387 -0.049 -3.399", "O 1.606 -0.960 -2.839", "O 0.295 -0.220 -5.018", "O 0.567 1.554 -3.089", "O -0.471 -2.240 1.256", "Si 1.123 -2.278 0.840", "O 1.459 -1.044 -0.185", "O 2.062 -2.286 2.162", "O 1.407 -3.596 -0.081", "F -3.488 -0.165 -2.066", "F 1.518 -0.602 3.979", "O 2.010 1.651 2.821", "O -1.407 3.408 -2.503", "O -0.956 -0.710 3.396", "H -1.348 3.354 -0.813", "H 1.160 1.492 1.468", "H -1.406 0.760 2.680", "H -1.587 -2.123 0.023", "H 1.637 -1.071 -1.851", "H 0.328 -1.108 -5.405", "H 1.383 2.003 -3.357", "H 1.172 -0.130 0.096", "H 1.881 -1.626 2.906", "H 1.304 -4.474 0.314", "H -1.502 -1.050 4.120", "H 2.962 1.708 2.649", "H 1.874 0.784 3.303", "H -2.256 3.067 -2.824", "H -0.742 2.739 -2.782", "H -0.738 -1.722 2.066", "H -0.012 -0.650 3.743"], "saddle 3": ["O -0.615 3.808 0.470", "Si -0.047 2.346 0.938", "O 1.449 2.058 0.284", "O 0.106 2.392 2.544", "O -1.085 1.218 0.393", "Si -1.160 -0.229 -0.404", "O -2.264 -1.427 -0.047", "O 0.006 -0.556 -1.522", "Si 0.972 0.085 -2.657", "O 1.056 1.715 -2.486", "O 2.471 -0.528 -2.464", "O 0.438 -0.219 -4.170", "O -0.121 -0.983 0.940", "Si 1.437 -1.528 1.037", "O 1.781 -1.670 2.625", "O 1.597 -2.962 0.295", "O 2.476 -0.489 0.305", "F -2.230 0.456 -1.576", "F 0.710 0.324 3.951", "O -0.883 -3.892 -0.266", "O -1.318 3.019 -2.169", "O -1.288 -0.807 3.044", "H -0.963 3.802 -0.448", "H 1.488 2.101 -0.698", "H 0.382 1.589 3.079", "H -3.080 -1.378 -0.567", "H 0.222 2.247 -2.534", "H 2.715 -0.630 -1.516", "H 0.224 -1.131 -4.419", "H 1.499 -0.909 3.204", "H 0.735 -3.405 0.070", "H 2.285 0.470 0.434", "H -1.451 -1.670 3.457", "H -1.453 -3.100 -0.141", "H -1.206 -4.540 0.379", "H -1.741 3.509 -2.890", "H -1.868 2.220 -2.027", "H -0.736 -0.959 1.974", "H -0.540 -0.345 3.576"], "intermediate 2": ["O -0.717 2.639 2.691", "Si 0.021 2.042 1.354", "O 0.339 3.236 0.299", "O 1.432 1.397 1.869", "O -0.930 0.947 0.631", "Si -1.439 -0.486 0.044", "O -2.595 -1.345 0.853", "O -0.568 -1.179 -1.161", "Si 0.334 -1.135 -2.498", "O -0.487 -0.781 -3.849", "O 1.540 -0.033 -2.313", "O 0.934 -2.664 -2.576", "O -0.207 -1.399 1.272", "Si 1.380 -1.888 1.032", "O 2.174 -0.659 0.286", "O 1.979 -2.231 2.499", "O 1.485 -3.224 0.127", "F -2.572 0.224 -1.016", "F 1.600 -0.098 3.898", "O -1.861 1.506 -3.304", "O 0.504 2.617 -2.287", "O -0.818 -0.963 3.717", "H -1.617 2.988 2.607", "H 0.379 3.013 -0.675", "H 1.486 0.866 2.732", "H -3.498 -1.159 0.557", "H -1.020 0.054 -3.829", "H 1.979 -0.123 -1.435", "H 1.614 -2.882 -3.231", "H 2.072 0.204 0.764", "H 1.930 -1.467 3.147", "H 1.324 -3.171 -0.840", "H -1.470 -0.247 3.773", "H -2.552 1.899 -3.859", "H -2.312 1.169 -2.501", "H 0.980 1.760 -2.315", "H -0.375 2.399 -2.667", "H -0.509 -1.279 2.251", "H 0.061 -0.549 3.953"], "saddle 4": ["O -0.755 2.602 2.704", "Si -0.007 2.025 1.366", "O 0.273 3.225 0.309", "O 1.413 1.401 1.869", "O -0.938 0.906 0.647", "Si -1.549 -0.418 -0.040", "O -2.616 -1.329 0.809", "O -0.663 -1.146 -1.191", "Si 0.301 -1.133 -2.492", "O -0.473 -0.769 -3.868", "O 1.515 -0.053 -2.265", "O 0.873 -2.672 -2.541", "O -0.160 -1.513 1.313", "Si 1.428 -1.913 1.066", "O 2.169 -0.657 0.297", "O 2.106 -2.234 2.508", "O 1.585 -3.237 0.141", "F -2.659 0.334 -1.037", "F 1.654 -0.084 3.883", "O -1.836 1.545 -3.394", "O 0.512 2.602 -2.267", "O -0.788 -0.944 3.795", "H -1.652 2.958 2.619", "H 0.342 3.000 -0.664", "H 1.490 0.865 2.731", "H -3.545 -1.183 0.575", "H -0.995 0.073 -3.866", "H 1.938 -0.160 -1.377", "H 1.549 -2.909 -3.195", "H 2.044 0.204 0.772", "H 2.032 -1.470 3.151", "H 1.367 -3.182 -0.815", "H -1.411 -0.201 3.807", "H -2.458 1.964 -4.008", "H -2.363 1.261 -2.622", "H 0.982 1.741 -2.282", "H -0.354 2.396 -2.681", "H -0.458 -1.354 2.264", "H 0.106 -0.542 3.982"]}, "run_times": ["search by a learned potential (OrbMol-v2) plus a model of solvation (39 atoms): 1,248 s on 32 vCPUs (AMD EPYC).", "convergence of saddles, with the descents to their ends, by B3LYP-D4 in C-PCM water, in PySCF, 4 runs (39 atoms): 1,334 to 2,298 s each on 32 vCPUs (AMD EPYC).", "relaxation of the lowest candidates by B3LYP-D4 in C-PCM water, in PySCF, 4 runs (39 atoms): 1,092 to 1,672 s each on 32 vCPUs (AMD EPYC, Intel Xeon).", "vibrations by B3LYP-D4 in C-PCM water, in PySCF, 17 runs (27 to 39 atoms): 1,330 to 3,033 s each on 32 vCPUs (AMD EPYC, Intel Xeon).", "search by a learned potential (OrbMol-v2) plus a model of solvation, 3 runs (12 to 27 atoms): 276 to 611 s each on 16 vCPUs (AMD EPYC).", "relaxation of the lowest candidates by B3LYP-D4 in C-PCM water, in PySCF (27 atoms): 616 s on 16 vCPUs (AMD EPYC).", "relaxation of the lowest candidates by B3LYP-D4 in C-PCM water, in PySCF, 3 runs (2 to 12 atoms): 12 to 105 s each on 4 vCPUs (AMD EPYC).", "vibrations by B3LYP-D4 in C-PCM water, in PySCF, 3 runs (2 to 12 atoms): 7 to 189 s each on 4 vCPUs (AMD EPYC).", "search by a learned potential (OrbMol-v2) plus a model of solvation, 2 runs (2 to 9 atoms): 11 to 208 s each on 4 vCPUs (AMD EPYC).", "relaxation of the lowest candidates by B3LYP-D4 in C-PCM water, in PySCF (20 atoms): 284 s on 8 vCPUs (AMD EPYC).", "vibrations by B3LYP-D4 in C-PCM water, in PySCF (20 atoms): 768 s on 16 vCPUs (AMD EPYC).", "def2-TZVPD single points in PySCF, in four functionals in SMD water, and in ωB97M-V also in C-PCM and a vacuum, 8 runs (39 atoms): 1,234 to 1,774 s each on 16 vCPUs (AMD EPYC, Intel Xeon).", "def2-TZVPD single points in PySCF, in four functionals in SMD water, and in ωB97M-V also in C-PCM and a vacuum (27 atoms): 858 s on 8 vCPUs (AMD EPYC).", "def2-TZVPD single points in PySCF, in four functionals in SMD water, and in ωB97M-V also in C-PCM and a vacuum, 4 runs (2 to 20 atoms): 11 to 906 s each on 4 vCPUs (AMD EPYC, Intel Xeon)."]}